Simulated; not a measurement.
{"formula": "Hf2ZrPd3", "space_group": "Cmmm", "property": "magnetic ground state among collinear orders", "method": {"name": "r²SCAN", "program": "dft", "known_error": "On metals with no moment on V to Ni or in an f shell in our tests, it told rightly whether a magnet has a net moment or is an antiferromagnet in 4 of 7, gave moments to 7 of 18 that have no magnetic order, and made weak magnets' moments several times too large. Its competing phases and elements may have used any of our builds. Put on one zero, their energies agreed within 0.13 meV per atom in nine of ten, but about one magnetic run in fifty ended in another state."}, "notes": ["The moments are spins alone, and a site's is that within a sphere whose radius is about 0.4 of its atom's shortest bond.", "The values with spin–orbit coupling rest on a further run, with no atom moved and the spins started along c. All the others leave it out."], "caution": "Some of these results are doubtful; see the notes after them.", "values": {"magnetic_order": "antiferromagnetic", "kind_of_order_is_decided_in_this_method": false, "net_moment_μB_per_formula_unit": 0.0, "site_moments_μB": {"Zr": [0.21, -0.21]}, "with_spin_orbit": {"sizes_of_spin_moments_μB": {"Zr": 0.22}}, "without_it_on_the_same_k_points": {"sizes_of_spin_moments_μB": {"Zr": 0.23}}, "list_of_orders": [{"order": "spins opposed in half of the Zr–Zr pairs at 3.21 Å, all at 4.66 Å and half at 7.71 Å", "energy_meV_per_magnetic_atom": -6.2}, {"order": "spins opposed in none of the Zr–Zr pairs at 3.21 Å, none at 4.66 Å and all at 7.71 Å", "energy_meV_per_magnetic_atom": -1.7}, {"order": "the ground state's order (spins opposed in none of the Zr–Zr pairs at 3.21 Å, all at 4.66 Å and half at 7.71 Å)", "energy_meV_per_magnetic_atom": -1.6}, {"order": "no moments", "energy_meV_per_magnetic_atom": 0}]}, "structure": {"cell": {"a": 4.613, "b": 14.523, "c": 3.286}, "sites": [["Hf", "4i", 0, 0.3375, 0], ["Zr", "2a", 0, 0, 0], ["Pd", "2c", 0.5, 0, 0.5], ["Pd", "4j", 0, 0.1818, 0.5]], "relaxed_in": "r²SCAN", "starting_structure": "a calculated one from the Alexandria database"}, "ground_state": {"method": "r²SCAN", "program": "dft", "energy_above_hull_meV_per_atom": 81}, "notes_on_the_results": {"notes": ["By their coarse meshes of k-points, the list's energies can be several meV off.", "The magnetic order is undecided, since the lowest states are too close to rank with confidence. The values are for one of them. Spins are parallel out to 3.29 Å, and opposed in all of the Zr–Zr pairs at 4.61 Å and in all at 5.66 Å. The spins form alternating (110) layers, 4.4 Å apart. Only some starts reach its moments, and DFT often gives such a metal moments that the real one lacks, so this one's may not be real.", "This is the lowest state found from nine collinear starts. The list's distances and energies, per Zr, are from rougher runs with fewer k-points, on the structure to which parallel spins first relaxed. With the two compared states relaxed and with the full k-points, this state lies 3.9 meV per Zr below the state without moments. The order that is lowest in the list has no final run to set against this one, so the pattern of the opposed spins is in doubt."]}}